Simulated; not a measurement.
{"formula": "ScMgRhCu", "space_group": "F-43m", "property": "optical response and colour of a metal", "method": {"name": "r²SCAN", "program": "dft", "known_error": "In our tests on 21 metals, its reflectance near 633 nm missed the measured one by 4 percentage points in the median, but by 19 to 28 in copper, TiN and AuAl₂, and in an earlier test by 38 in VN."}, "notes": ["The spectrum is that of independent particles, without local fields or spin–orbit coupling. The free electrons' damping isn't calculated, but taken as 0.1 eV. The transitions between bands are smeared by 0.1 eV, and their lifetimes, which would smooth peaks and dips, are left out.", "A reflectance is a flat surface's at normal incidence, and the colour is that of its mirror reflection in daylight. They and ε are means over polarisations. The film is free-standing and has that mean ε, and the sunlight is AM1.5G. The sphere is far smaller than the wavelength, and a value for a range is a mean over photon energy. The dip is the lowest clear local minimum from 390 to 750 nm, and its place is only rough.", "r²SCAN puts the filled d bands of Cu too high, so any transitions from them begin too low, in a true metal by some tenths of an eV.", "The lowest plasmon is taken as the first energy at which ε₁ rises through zero with an ε₂ under 2, or under 5 if that zero is sharp. The strongest peak of energy loss can lie far higher. Over 8 eV ε₁ often grazes zero, so the plasmon can be many eV wide, and another zero could have counted. Its energy hasn't been tested against measurement."], "structure": {"cell": {"a": 6.332}, "sites": [["Sc", "4a", 0, 0, 0], ["Mg", "4b", 0.5, 0.5, 0.5], ["Rh", "4c", 0.25, 0.25, 0.25], ["Cu", "4d", 0.75, 0.75, 0.75]], "relaxed_in": "r²SCAN", "starting_structure": "a calculated one from the Alexandria database"}, "values": {"unscreened_plasma_energy_of_free_electrons_eV": 5.74, "lowest_plasmon_eV": 12.72, "interband_onset_eV": null, "reflectance_percent": {"450 nm": 42, "550 nm": 42, "633 nm": 58, "650 nm": 61}, "permittivity_at_633_nm": {"ε1": -5.7, "ε2": 8.2}, "dip_in_reflectance": {"wavelength_nm": 540, "reflectance_percent": 42}, "interband_ε2": {"0.5 eV": 100, "0.75 eV": 50, "1 eV": 20, "1.25 eV": 10, "1.5 eV": 9.3, "2 eV": 7.5, "3 eV": 11, "5 eV": 8.5}, "plasmonic_quality_−ε1/ε2_at_633_nm": 0.71, "colour_CIELAB": {"L*": 73, "a*": 9, "b*": 3, "C*": 9}, "sunlight_absorbed_by_an_opaque_piece_percent": 34, "daylight_through_a_10_nm_film_percent": 44, "absorption_of_a_small_sphere_in_water_um2_per_um3": {"400 to 700 nm": 24, "700 to 1350 nm": 5.5}, "mean_interband_ε2_from_800_to_2500_nm": 33}, "ground_state": {"method": "r²SCAN", "program": "dft", "energy_above_hull_meV_per_atom": 98, "magnetic_order": "none"}, "notes_on_the_results": {"notes": ["The mean ε₁ first rises through zero at 2.41 eV, but with an ε₂ of 9.9 that is too damped to count as a plasmon. The lowest zero that is sharp, or has little loss, is the plasmon at 12.72 eV.", "Up to 8 eV, the mean ε₂ of the transitions between bands has local peaks of 11 at 3.2 eV and 12 at 4.7 eV. It is already over 1 at 0.3 eV, the lowest energy that is looked at, so no onset is given. A clear window, in which it stays under 1 just above the plasmon, is looked for only where the plasmon lies under 5 eV.", "Between 0.5 and 5 eV, a small sphere of it in water absorbs with its most prominent peak at 2.08 eV, where its cross-section for each volume is 28 μm² per μm³ and ε is −3.2 + 7.8i. By 5 eV that cross-section has risen further, to 61. The sphere's plasmon needs ε₁ near −3.5 and a small ε₂."]}, "run_times": {"this_property": ["r²SCAN single point with independent-particle optics (4 atoms, 1,024 k-points, 60 bands, k·p interpolation between the k-points): 40 s on 4 vCPUs (Intel Xeon)."]}}